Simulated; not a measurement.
{"formula": "CeRu2CP", "space_group": "Cmcm", "property": "altermagnetism and spin splitting", "method": {"name": "r²SCAN", "program": "dft", "known_error": "Its classing of a given order agreed with a second analysis for all 137 antiferromagnets in our tests, so it is as sure as the calculated order and structure."}, "notes": ["The remaining notes are on the crystal's structure and ground state.", "r²SCAN leaves the 4f electron of trivalent Ce at the Fermi level, which can make an insulator a metal. A partly filled 4f shell has several states in r²SCAN, and a calculation can end in one that is up to 0.1 eV per atom above the lowest.", "r²SCAN can give a metal moments that are too large, or that the real one lacks, and can choose the wrong order."], "caution": "The crystal's structure or ground state is in some doubt; see the notes after the results.", "structure": {"cell": {"a": 3.876, "b": 11.026, "c": 7.073}, "sites": [["Ce", "4c", 0, 0.4509, 0.25], ["Ru", "8f", 0, 0.1662, 0.0534], ["C", "4a", 0, 0, 0], ["P", "4c", 0, 0.7281, 0.25]], "relaxed_in": "r²SCAN", "starting_structure": "a calculated one from the Materials Project"}, "values": {"is_altermagnet": false, "largest_spin_moment_within_a_sphere_μB": 0.66}, "ground_state": {"method": "r²SCAN", "program": "dft", "energy_above_hull_meV_per_atom": 0, "magnetic_order": "antiferromagnetic", "kind_of_order_is_decided_in_this_method": false}, "notes_on_the_results": {"notes": ["In the calculated order, spins are parallel out to 3.70 Å, and opposed in all of the Ce–Ce pairs at 3.88 Å and in all at 5.36 Å. The real crystal's pattern can be another.", "It isn't an altermagnet, since a translation takes one spin's atoms to the other's, which makes the two spins' bands the same at every k-point. None of the orders that were searched is one.", "The remaining notes are on the crystal's structure and ground state.", "The magnetic order is undecided, since the lowest states are too close to rank with confidence."]}}